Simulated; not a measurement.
{"formula": "Ba2PaIrO6", "space_group": "Fm-3m", "property": "refractive index and optical absorption", "method": {"name": "r²SCAN by independent particles, moved to HSE06's gap, without excitons, local fields, phonons or spin–orbit coupling", "program": "dft", "known_error": "In our tests on 54 crystals with direct gaps over 1.2 eV, it missed the refractive index measured below the gap by 3% on average, while Abbe numbers were about a quarter too high, and absorption near the edge was often only half the measured."}, "notes": ["If p, d or f levels of Pa and Ir form a band edge, spin–orbit coupling mixes them, which can brighten a weak or forbidden transition, though not one that parity forbids. r²SCAN misplaces the f levels of Pa, so the transitions from or to them are unreliable.", "If this gap lies between the filled and the empty d levels of Ir, excitations within that shell can absorb light far below it.", "The onsets share the error of HSE06's gap. In our three tests on gaps that end in an empty f level, HSE06 without spin–orbit coupling lay 0 to 1.1 eV above the measured optical gap.", "The remaining notes are on the crystal's structure and ground state.", "Few compounds of Pa have been made, so a missing competing phase is likelier than usual.", "Where empty 5f levels set the gap, that in r²SCAN can be far narrower than a hybrid functional's, and we haven't tested it against measurement.", "With spin–orbit coupling a gap in r²SCAN is usually too narrow, so it needn't be nearer the real one than the gap without."], "caution": "Some of these results are doubtful; see the notes after them.", "values": {"refractive_index_at_long_wavelengths": 2.25, "electronic_permittivity": 5.07, "refractive_index_at_589_nm": 2.34, "abbe_number": 19, "onset_of_direct_absorption_at_1_per_μm_eV": 3.79, "onset_above_band_gap_eV": 0.64, "onset_of_direct_absorption_at_10_per_μm_eV": 3.86, "direct_absorption_at_589_nm_per_μm": 0, "efficiency_of_an_ideal_solar_cell_0.5_μm_thick_by_direct_absorption_percent": 1.3}, "structure": {"cell": {"a": 8.43}, "sites": [["Ba", "8c", 0.25, 0.25, 0.25], ["Pa", "4a", 0, 0, 0], ["Ir", "4b", 0.5, 0.5, 0.5], ["O", "24e", 0.2564, 0, 0]], "relaxed_in": "r²SCAN", "starting_structure": "a calculated one from the Alexandria database"}, "ground_state": {"method": "r²SCAN", "program": "dft", "energy_above_hull_meV_per_atom": 12, "magnetic_order": "none"}, "notes_on_the_results": {"notes": ["Every transition is moved up by 1.45 eV, which makes the least direct gap 3.15 eV, as in HSE06. That is also its band gap.", "The transition across r²SCAN's least direct gap, at X, is weak: its Kane energy 2|p|²/m is 0.02 eV, as a mean over polarisations. That is summed over the 2 transitions within about 0.03 eV of the lowest. No transition at that point up to 3.0 eV higher has a mean Kane energy of 1 eV.", "Direct absorption that is under 1 per μm, but can still matter in a thick piece, begins at the least direct gap of 3.15 eV.", "Up to 10 eV, the mean ε₂, smoothed by 0.1 eV, has peaks of 5.3 at 4.1 eV, 8.3 at 6.6 eV, 6.1 at 7.7 eV and 7.0 at 9.3 eV.", "Sunlight (AM1.5G) offers 1.2 mA/cm² above the band gap of 3.15 eV, of which a film 500 nm thick on a mirror, with no reflection at its front, absorbs 0.5. With only the radiative loss of a perfect absorber with that gap, a film's efficiency would be 1.3%.", "Spin–orbit coupling, which is left out, narrows the least direct gap by 0.27 eV, and may move the onsets by as much."]}, "run_times": {"this_property": ["HSE06 single point with band energies (10 atoms, 4×4×4 k-mesh, bands at 1 k-point): 12 s on 16 vCPUs (AMD EPYC).", "r²SCAN single point with independent-particle optics (10 atoms, 5×5×5 k-mesh, 102 bands, k·p interpolation between the k-points): 36 s on 4 vCPUs (Intel Xeon).", "r²SCAN single point with independent-particle optics (10 atoms, 5×5×5 k-mesh, 1 k-point for the optics, 43 empty bands): 12 s on 4 vCPUs (Intel Xeon).", "Together these used 6.4 vCPU-minutes."]}}